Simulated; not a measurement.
{"formula": "Ba4Mg(CN2)4F2", "space_group": "P2_1/c", "property": "dielectric response", "method": {"name": "r²SCAN perturbation theory, at 0 K", "program": "dft", "known_error": "In our tests against measurements, in r²SCAN, electronic permittivities of main-group and closed-shell compounds were typically 4% too high (65 crystals), and static ones under 20 were 4% off (85, mostly measured at room temperature)."}, "notes": ["The indices and the reflectance, at normal incidence, hold well below the gap and above the vibrations, and the polarisability is by Clausius and Mossotti's relation. A single permittivity is a mean over directions, and the single index and the reflectance follow from the mean electronic permittivity. The principal indices are listed lowest first, and the birefringence is their spread.", "Tensors have x along a and y in the plane of a and b, and a Born tensor is that of the atom at its site's listed position, with a row for each direction of the field. An element's sites are numbered in the structure's order.", "The listed frequencies are harmonic, at Γ and transverse, with each degenerate set given once. Stability away from Γ wasn't calculated.", "The remaining notes are on the crystal's structure and ground state.", "The gap in r²SCAN is typically 20 to 30% too narrow, by our tests."], "structure": {"cell": {"a": 8.393, "b": 8.571, "c": 8.431, "beta": 109.19}, "sites": [["Ba", "4e", 0.2571, 0.1731, 0.7578], ["Ba", "4e", 0.2884, 0.6673, 0.9124], ["Mg", "2a", 0, 0, 0], ["C", "4e", 0.0068, 0.6439, 0.1446], ["C", "4e", 0.4242, 0.0552, 0.1597], ["N", "4e", 0.0014, 0.0427, 0.2555], ["N", "4e", 0.0136, 0.7481, 0.0473], ["N", "4e", 0.2821, 0.0024, 0.0897], ["N", "4e", 0.4362, 0.6122, 0.2674], ["F", "4e", 0.3707, 0.1298, 0.4981]], "relaxed_in": "r²SCAN", "starting_structure": "a calculated one from the Materials Project"}, "values": {"static_permittivity": 11.3, "electronic_permittivity": 3.41, "ionic_permittivity": 7.86, "refractive_index": 1.85, "principal_refractive_indices": [1.806, 1.853, 1.88], "birefringence": 0.074, "reflectance_below_the_gap": 0.088, "electronic_polarisability_Å3_per_formula_unit": 30.5, "static_permittivity_tensor": [[10.9, 0, 0.3], [0, 11.6, 0], [0.3, 0, 11.3]], "electronic_permittivity_tensor": [[3.46, 0, 0.12], [0, 3.43, 0], [0.12, 0, 3.33]], "born_charges_e": [{"site": "Ba1", "mean": 2.69, "tensor": [[2.53, -0.15, -0.12], [0.14, 2.75, 0.18], [-0.03, 0, 2.78]]}, {"site": "Ba2", "mean": 2.75, "tensor": [[2.8, 0.17, 0.08], [0.19, 2.83, -0.13], [-0.06, -0.02, 2.6]]}, {"site": "Mg", "mean": 2.71, "tensor": [[2.72, 0.16, 0.01], [0.15, 2.7, 0.4], [0.18, -0.31, 2.71]]}, {"site": "C1", "mean": 1.07, "tensor": [[0.01, 0.81, -0.71], [0.82, 1.85, -1.89], [-0.71, -1.82, 1.35]]}, {"site": "C2", "mean": 0.99, "tensor": [[2.27, 1.27, 1.49], [1.32, 0.25, 0.73], [1.32, 0.67, 0.44]]}, {"site": "N1", "mean": -1.91, "tensor": [[-1.5, 0.3, 0.27], [0.25, -2.35, -0.93], [0.27, -0.87, -1.9]]}, {"site": "N2", "mean": -1.9, "tensor": [[-1.47, -0.36, 0.32], [-0.41, -2.12, 0.86], [0.23, 0.84, -2.1]]}, {"site": "N3", "mean": -1.87, "tensor": [[-2.39, -0.58, -0.64], [-0.61, -1.59, -0.39], [-0.61, -0.16, -1.64]]}, {"site": "N4", "mean": -1.82, "tensor": [[-2.42, 0.64, -0.73], [0.6, -1.57, 0.32], [-0.62, 0.27, -1.47]]}, {"site": "F", "mean": -1.34, "tensor": [[-1.21, 0.05, 0.03], [0, -1.4, 0.11], [0.12, 0.21, -1.41]]}], "infrared_active_frequencies_cm-1": [69, 75, 81, 89, 92, 98, 101, 111, 117, 125, 126, 146, 147, 165, 167, 177, 182, 187, 191, 203, 203, 217, 218, 226, 230, 234, 237, 246, 249, 255, 257, 270, 274, 289, 293, 300, 315, 322, 329, 342, 350, 656, 656, 660, 660, 676, 676, 680, 682, 1302, 1302, 1327, 1327, 2046, 2079, 2096, 2100], "permittivity_that_each_adds": [0.06, 0.13, 0.02, 0.03, 0.12, 0.18, 0.07, 0.01, 0.78, 1.38, 0.01, 0.07, 1.21, 0.04, 0.16, 0.03, 0.51, 0.12, 0.2, 0.06, 0.66, 0.04, 0.24, 0.03, 0.03, 0.06, 0.25, 0.01, 0.11, 0.14, 0.0, 0.12, 0.18, 0.04, 0.04, 0.1, 0.05, 0.18, 0.22, 0.01, 0.0, 0.0, 0.01, 0.01, 0.0, 0.0, 0.0, 0.0, 0.0, 0.0, 0.0, 0.0, 0.0, 0.01, 0.04, 0.03, 0.03], "other_optical_frequencies_cm-1": [50, 59, 67, 69, 77, 81, 89, 91, 95, 106, 125, 130, 131, 144, 153, 154, 159, 167, 170, 176, 190, 193, 198, 207, 225, 235, 236, 243, 245, 247, 249, 262, 269, 289, 294, 294, 312, 326, 658, 659, 660, 663, 681, 682, 683, 683, 1302, 1302, 1326, 1328, 2026, 2034, 2049, 2110], "highest_polar_longitudinal_frequency_cm-1": 2135}, "ground_state": {"method": "r²SCAN", "program": "dft", "energy_above_hull_meV_per_atom": 0, "magnetic_order": "none"}, "notes_on_the_results": {"notes": ["Of the 7.86 that the ions add to the mean permittivity, 1.38 comes from the vibration at 125 cm⁻¹ (kinetic energy 48% N, 26% Ba and 16% C), 1.21 from that at 147 cm⁻¹ (52% N, 24% Ba and 17% C) and 0.78 from that at 117 cm⁻¹ (48% N, 24% Ba, 15% Mg and 11% C). The lowest vibration that adds 0.1 or more is at 75 cm⁻¹ (93% Ba), and adds 0.13. The polar vibrations' mean frequency, weighted by what each adds and taken over inverse squares, is 148 cm⁻¹.", "The lowest optical vibration's kinetic energy is 50% N and 45% Ba, and the highest one's 69% C and 31% N.", "The structure's symmetry forbids piezoelectricity."]}, "run_times": {"this_property": ["r²SCAN DFPT Γ-point phonons, permittivity and Born charges with their ground state (38 atoms, 3×3×3 k-mesh, further k-points of its own for the field's response): 2.8 min on 16 vCPUs (AMD EPYC)."]}}